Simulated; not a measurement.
{"subject": "Diffusion of Ta along the coincidence interface of Cu(111) with O-terminated α-quartz SiO2(0001)", "series": ["Solutes and the host's own atoms diffusing along the coincidence interface of Cu(111) with O-terminated α-quartz SiO2(0001), in which the moving element changes", "Diffusion of Ta along interfaces of Cu (fcc), in which the liner or cap changes"], "method": "Plane-wave PAW r²SCAN, at a cutoff of 540 eV, with no spin–orbit coupling, zero-point energy, tunnelling or entropy. The periodic cell has 138 sites and one defect, 8.8 Å from its images. Its size is fixed, as are the atoms at its second interface, 14.3 Å away through the Cu and 10.8 Å on the other side. The perfect crystal's cell has 108 sites, and meshes that are about as dense. A learned potential proposed the defect's forms and the hops between them, some of several atoms at once, from 4.5 Å into the Cu, where heights are negative, to 1.0 Å beyond the interface. The guest wasn't tried on the sites of the SiO2 or inside that, where it may lie lower. An optimiser of ours then relaxed on r²SCAN's forces the forms that might be lowest, and the forms and saddles of the lowest routes, aiming at 0.03 eV/Å, on 6 k-points and with a Gaussian smearing of 0.25 eV. It passed by those of the host's hops that the potential, corrected by the case's DFT results, put about 0.3 eV or more under their route's top. For some lesser hop it found only a path that stays under the route's top, and no saddle. Hops in which atoms pass from site to site in a ring round the cell were left out. Each relaxed hop was traced from end to end, in steps that move no atom by more than about 1 Å, so a short one may have no points but its ends and its top. No frequencies were calculated. Each energy is a single point on 36 k-points, with a search for lower electronic states, extrapolated from a smearing of 0.15 eV. There the program solves a few k-points and interpolates to the rest, and the search's trials take a coarser mesh. The other methods are such single points on r²SCAN's deciding structures, on 36 k-points, scaled to their own volume of Cu: PBEsol (510 eV, lengths × 0.9964) and RPBE (510 eV, lengths × 1.0269). Lengths, charges and moments are r²SCAN's. A route is a chain of hops that carries Ta on without end, at least partly along the named direction, and its migration barrier is its highest point over that defect's lowest form. A guest and its vacancy or extra atom travel together, within about half the cell's width, so routes on which they part are left out. Each activation energy counts from the lowest state in its own cell, so where the interface binds the mover it can have a higher one than the crystal and still carry more. An activation energy adds the cost of forming that defect from the lowest state of Ta in the same cell, with the host's atoms taken from or given to the perfect crystal.", "known_errors": "In random cases without a gap, a second search, twice as hard and on another potential, changed the easiest direction's value by 0.03 eV on average (2% of the mean value), and by over 0.1 eV in 4 of 32, and the other direction's by 0.02 eV on average (1% of the mean value), and by over 0.1 eV in 3 of 32. In tests, mostly of metals' grain boundaries, a new search in a cell of about twice the area changed the easiest direction's value by 0.15 eV on average (8% of the mean value), and by over 0.1 eV in 7 of 12, and the other direction's by 0.13 eV on average (6% of the mean value), and by over 0.1 eV in 3 of 11. One ordered boundary or interface at 0 K isn't a real one, which is more disordered and has many routes.", "lab_check": "This sort missed its lab check, of activation energies along wires' interfaces. Differences between liners or caps were off by 0.39 eV, or 128% of their measured size. Real liners and caps are often amorphous, and ours are crystals.", "clean_interface": {"method": "r²SCAN", "surface_cells_of_wire_and_partner": [4, 1], "angle_between_their_shortest_lattice_vectors_deg": 0.0, "wire_strain_percent": 0, "partner_principal_strains_percent": [2.8, 2.8], "wire_thickness_A": 14.3, "partner_thickness_A": 10.9, "wire_atoms_in_a_full_layer": 12, "wire_atoms_added_at_the_interface": 3, "wires_outer_layers": [{"atoms": 3, "spacing_from_the_partners_first_layer_A": 0.12}, {"atoms": 12, "spacing_from_the_partners_first_layer_A": 2.1}], "pairs_across_the_interface": {"Cu-O": {"shortest_A": 1.81, "within_2.38_A": {"pairs_per_nm2": 18.1, "mean_A": 1.93}}, "Cu-Si": {"shortest_A": 2.73, "within_2.92_A": {"pairs_per_nm2": 9.0, "mean_A": 2.76}}}, "work_of_separation_J_m2": 4.25, "parted_face": "The faces keep the interface's own arrangement or number of atoms, so they aren't both perfect.", "work_of_adhesion_against_a_perfect_face_J_m2": 3.77, "work_of_parting_one_layer_within_the_wire_J_m2": 3.17, "bonds_that_the_partners_bare_face_formed_A": {"O-O": [1.61, 1.61, 1.61]}, "found_by": "learned potentials' searches over translations and the number of the wire's atoms, with the lowest forms relaxed in r²SCAN. The orientation and termination were chosen, and the interface was kept sharp."}, "doubts": ["Some of these results are doubtful; see the notes after them."], "in_the_perfect_crystal": [{"defect": "Ta on a site", "searched": {"PET-MAD": {"starts": 5, "forms": 1}, "r²SCAN": {"forms": 1}}, "forms": [{"form": "A", "Ta": {"neighbours_A": {"Cu": [2.59, 2.59, 2.59, 2.59, 2.59, 2.59, 2.59, 2.59, 2.59, 2.59, 2.59, 2.59]}, "next_atom_beyond_those_A": 3.57, "Voronoi_volume_A3": 12.3, "from_the_nearest_Cu_site_A": 0.0, "Bader_charge_e": 1.17, "moment_muB": 0.0}, "over_the_lowest_form_eV": {"r²SCAN": 0.0}}], "lowest_form_over_the_lowest_state_of_Ta_here_eV": {"r²SCAN": 0.0, "PBEsol": 0.0, "RPBE": 0.0}}, {"defect": "Ta in place of Cu, with one Cu vacancy", "searched": {"PET-MAD": {"starts": 20, "forms": 6, "paths": 8}, "r²SCAN": {"forms": 6, "paths": 2}}, "forms": [{"form": "A", "Ta": {"neighbours_A": {"Cu": [2.59, 2.59, 2.59, 2.59, 2.59, 2.59, 2.59, 2.59, 2.6, 2.6, 2.6, 2.6]}, "next_atom_beyond_those_A": 3.57, "Voronoi_volume_A3": 12.3, "from_the_nearest_Cu_site_A": 0.01, "Bader_charge_e": 1.17, "moment_muB": 0.0}, "emptiest_Cu_site_before_it_was_emptied": {"neighbours_A": {"Cu": [2.53, 2.53, 2.53, 2.53, 2.53, 2.53, 2.53, 2.53, 2.53, 2.53, 2.53, 2.53]}, "next_atom_beyond_those_A": 3.58, "Voronoi_volume_A3": 11.4}, "nearest_atom_to_that_site_now_A": 2.48, "Ta_to_that_A": 6.68, "over_the_lowest_form_eV": {"r²SCAN": 0.0}}, {"form": "B", "Ta": {"neighbours_A": {"Cu": [2.55, 2.55, 2.55, 2.55, 2.58, 2.58, 2.64, 2.64, 2.64, 2.64, 2.67]}, "next_atom_beyond_those_A": 3.39, "Voronoi_volume_A3": 13.5, "from_the_nearest_Cu_site_A": 0.16, "Bader_charge_e": 1.19, "moment_muB": 0.0}, "emptiest_Cu_site_before_it_was_emptied": {"neighbours_A": {"Cu": [2.53, 2.53, 2.53, 2.53, 2.53, 2.53, 2.53, 2.53, 2.53, 2.53, 2.53, 2.53]}, "next_atom_beyond_those_A": 3.58, "Voronoi_volume_A3": 11.4}, "nearest_atom_to_that_site_now_A": 2.36, "Ta_to_that_A": 2.36, "over_the_lowest_form_eV": {"r²SCAN": 0.01}}, {"form": "C", "Ta": {"neighbours_A": {"Cu": [2.58, 2.58, 2.58, 2.58, 2.59, 2.59, 2.6, 2.6, 2.6, 2.6, 2.61, 2.62]}, "next_atom_beyond_those_A": 3.55, "Voronoi_volume_A3": 12.3, "from_the_nearest_Cu_site_A": 0.03, "Bader_charge_e": 1.17, "moment_muB": 0.0}, "emptiest_Cu_site_before_it_was_emptied": {"neighbours_A": {"Cu": [2.53, 2.53, 2.53, 2.53, 2.53, 2.53, 2.53, 2.53, 2.53, 2.53, 2.53, 2.53]}, "next_atom_beyond_those_A": 3.58, "Voronoi_volume_A3": 11.4}, "nearest_atom_to_that_site_now_A": 2.41, "Ta_to_that_A": 5.03, "over_the_lowest_form_eV": {"r²SCAN": 0.02}}, {"form": "D", "Ta": {"neighbours_A": {"Cu": [2.58, 2.58, 2.58, 2.59, 2.59, 2.59, 2.59, 2.59, 2.59, 2.59, 2.59, 2.59]}, "next_atom_beyond_those_A": 3.57, "Voronoi_volume_A3": 12.2, "from_the_nearest_Cu_site_A": 0.0, "Bader_charge_e": 1.17, "moment_muB": 0.0}, "emptiest_Cu_site_before_it_was_emptied": {"neighbours_A": {"Cu": [2.53, 2.53, 2.53, 2.53, 2.53, 2.53, 2.53, 2.53, 2.53, 2.53, 2.53, 2.53]}, "next_atom_beyond_those_A": 3.58, "Voronoi_volume_A3": 11.4}, "nearest_atom_to_that_site_now_A": 2.48, "Ta_to_that_A": 3.58, "over_the_lowest_form_eV": {"r²SCAN": 0.06}}], "lowest_form_over_the_lowest_state_of_Ta_here_eV": {"r²SCAN": 1.12, "PBEsol": 1.22, "RPBE": 0.97}, "main_hops": [{"hop": 1, "between_forms": ["B", "B"], "atoms_that_move_A": [["Ta", 2.2]], "Ta_at_the_top": {"neighbours_A": {"Cu": [2.45, 2.45, 2.45, 2.45, 2.75, 2.75, 2.75, 2.75]}, "next_atom_beyond_those_A": 3.27, "Voronoi_volume_A3": 15.1, "Bader_charge_e": 1.21, "moment_muB": 0.0}, "top_over_its_two_ends_eV": {"r²SCAN": [0.76, 0.76]}, "top_over_the_lowest_form_eV": {"r²SCAN": 0.77}}], "lowest_route_in_any_direction": {"hops_in_a_repeat": 5, "repeat_A": 2.53, "highest_hop": 1, "migration_barrier_eV": {"r²SCAN": 0.77, "PBEsol": 0.75, "RPBE": 0.79}}}, {"defect": "Ta as an interstitial, or on a site beside an interstitial Cu atom", "not_calculated": "The learned potential put this defect's forms, and any routes that it found, over 1 eV above another's."}], "at_the_interface": [{"defect": "Ta on a site", "searched": {"PET-MAD": {"starts": 25, "forms": 11}, "r²SCAN": {"forms": 1}}, "forms": [{"form": "A", "Ta": {"height_A": 0.95, "neighbours_A": {"O": [1.83, 1.95, 1.99, 2.23], "Cu": [2.45]}, "next_atom_beyond_those_A": 2.87, "Voronoi_volume_A3": 11.5, "from_the_nearest_Cu_site_A": 1.42, "Bader_charge_e": 2.38, "moment_muB": 0.0}, "host_atoms_well_off_their_sites": 2, "over_the_lowest_form_eV": {"r²SCAN": 0.0}}], "lowest_form_over_the_lowest_state_of_Ta_here_eV": {"r²SCAN": 0.61, "PBEsol": 0.7, "RPBE": 0.68}}, {"defect": "Ta in place of Cu, with one Cu vacancy", "searched": {"PET-MAD": {"starts": 256, "forms": 247, "paths": 413}, "r²SCAN": {"forms": 24, "paths": 9, "further_tops_looked_at": 12}}, "forms": [{"form": "A", "Ta": {"height_A": 0.93, "neighbours_A": {"O": [1.83, 1.92, 1.96, 2.22], "Cu": [2.42]}, "next_atom_beyond_those_A": 2.86, "Voronoi_volume_A3": 11.3, "from_the_nearest_Cu_site_A": 1.28, "Bader_charge_e": 2.43, "moment_muB": 0.0}, "emptiest_Cu_site_before_it_was_emptied": {"height_A": 0.73, "neighbours_A": {"O": [1.81, 1.82]}, "next_atom_beyond_those_A": 2.44, "Voronoi_volume_A3": 13.3}, "nearest_atom_to_that_site_now_A": 1.5, "Ta_to_that_A": 4.1, "host_atoms_well_off_their_sites": 1, "over_the_lowest_form_eV": {"r²SCAN": 0.0}}, {"form": "B", "Ta": {"height_A": 0.92, "neighbours_A": {"O": [1.83, 1.92, 1.97, 2.21], "Cu": [2.42]}, "next_atom_beyond_those_A": 2.87, "Voronoi_volume_A3": 11.2, "from_the_nearest_Cu_site_A": 1.11, "Bader_charge_e": 2.43, "moment_muB": -0.0}, "emptiest_Cu_site_before_it_was_emptied": {"height_A": 0.73, "neighbours_A": {"O": [1.81, 1.82]}, "next_atom_beyond_those_A": 2.44, "Voronoi_volume_A3": 13.3}, "nearest_atom_to_that_site_now_A": 1.35, "Ta_to_that_A": 4.29, "host_atoms_well_off_their_sites": 5, "over_the_lowest_form_eV": {"r²SCAN": 0.03}}, {"form": "C", "Ta": {"height_A": -0.81, "neighbours_A": {"O": [2.06, 2.14]}, "next_atom_beyond_those_A": 2.54, "Voronoi_volume_A3": 13.3, "from_the_nearest_Cu_site_A": 0.48, "Bader_charge_e": 1.65, "moment_muB": 0.0}, "emptiest_Cu_site_before_it_was_emptied": {"height_A": -1.14, "neighbours_A": {"O": [2.03]}, "next_atom_beyond_those_A": 2.52, "Voronoi_volume_A3": 11.7}, "nearest_atom_to_that_site_now_A": 1.86, "Ta_to_that_A": 2.2, "over_the_lowest_form_eV": {"r²SCAN": 2.95}}, {"form": "D", "Ta": {"height_A": -0.81, "neighbours_A": {"O": [2.04, 2.14]}, "next_atom_beyond_those_A": 2.53, "Voronoi_volume_A3": 13.4, "from_the_nearest_Cu_site_A": 0.53, "Bader_charge_e": 1.67, "moment_muB": -0.0}, "emptiest_Cu_site_before_it_was_emptied": {"height_A": -1.12, "neighbours_A": {"O": [2.05]}, "next_atom_beyond_those_A": 2.52, "Voronoi_volume_A3": 11.9}, "nearest_atom_to_that_site_now_A": 1.86, "Ta_to_that_A": 2.14, "over_the_lowest_form_eV": {"r²SCAN": 3.11}}], "lowest_form_over_the_lowest_state_of_Ta_here_eV": {"r²SCAN": 0.0, "PBEsol": 0.0, "RPBE": 0.0}, "main_hops": [{"hop": 1, "between_forms": ["one that isn't listed", "D"], "atoms_that_move_A": [["Ta", 1.3], ["O", 0.85], ["O", 0.84]], "Ta_at_the_top": {"height_A": -0.47, "neighbours_A": {"O": [2.05, 2.14]}, "next_atom_beyond_those_A": 2.64, "Voronoi_volume_A3": 13.6, "Bader_charge_e": 1.71, "moment_muB": 0.0}, "top_over_the_lowest_form_eV": {"r²SCAN": 3.36}}, {"hop": 2, "between_forms": ["D", "C"], "atoms_that_move_A": [["Ta", 1.76], ["O", 0.92], ["O", 0.92]], "Ta_at_the_top": {"height_A": -0.82, "neighbours_A": {"O": [2.04, 2.06]}, "next_atom_beyond_those_A": 2.45, "Voronoi_volume_A3": 14.6, "Bader_charge_e": 1.7, "moment_muB": 0.0}, "top_over_its_two_ends_eV": {"r²SCAN": [0.32, 0.47]}, "top_over_the_lowest_form_eV": {"r²SCAN": 3.42}}], "lowest_route_along_[-101]": {"hops_in_a_repeat": 13, "repeat_A": {"[-101]": 2.53, "[1-21]": 4.38}, "highest_hop": 2}, "lowest_route_along_[1-21]": {"hops_in_a_repeat": 13, "repeat_A": {"[-101]": 2.53, "[1-21]": 4.38}, "highest_hop": 2, "migration_barrier_eV": {"r²SCAN": 3.42, "PBEsol": 3.46, "RPBE": 3.23}}}, {"defect": "Ta as an interstitial, or on a site beside an interstitial Cu atom", "searched": {"PET-MAD": {"starts": 204, "forms": 87, "paths": 210}, "r²SCAN": {"forms": 13, "paths": 9, "further_tops_looked_at": 15}}, "forms": [{"form": "A", "Ta": {"height_A": 1.01, "neighbours_A": {"O": [1.83, 1.91, 2.01, 2.24]}, "next_atom_beyond_those_A": 2.49, "Voronoi_volume_A3": 11.6, "from_the_nearest_Cu_site_A": 1.47, "Bader_charge_e": 2.39, "moment_muB": 0.0}, "Cu_atom_farthest_off_a_site": {"height_A": 0.51, "neighbours_A": {"O": [1.99, 2.09], "Cu": [2.31, 2.41]}, "next_atom_beyond_those_A": 2.69, "Voronoi_volume_A3": 13.7, "from_the_nearest_Cu_site_A": 2.06}, "Ta_to_that_A": 4.64, "host_atoms_well_off_their_sites": 5, "over_the_lowest_form_eV": {"r²SCAN": 0.0}}, {"form": "B", "Ta": {"height_A": 0.99, "neighbours_A": {"O": [1.85, 1.96, 1.98, 2.23], "Cu": [2.47]}, "next_atom_beyond_those_A": 2.92, "Voronoi_volume_A3": 11.8, "from_the_nearest_Cu_site_A": 1.36, "Bader_charge_e": 2.4, "moment_muB": 0.0}, "Cu_atom_farthest_off_a_site": {"height_A": 0.44, "neighbours_A": {"O": [1.96, 1.96]}, "next_atom_beyond_those_A": 2.33, "Voronoi_volume_A3": 13.3, "from_the_nearest_Cu_site_A": 2.02}, "Ta_to_that_A": 4.32, "host_atoms_well_off_their_sites": 6, "over_the_lowest_form_eV": {"r²SCAN": 0.04}}, {"form": "C", "Ta": {"height_A": 0.81, "neighbours_A": {"O": [1.83, 1.87, 1.88]}, "next_atom_beyond_those_A": 2.49, "Voronoi_volume_A3": 11.8, "from_the_nearest_Cu_site_A": 1.3, "Bader_charge_e": 2.41, "moment_muB": -0.0}, "Cu_atom_farthest_off_a_site": {"height_A": 0.45, "neighbours_A": {"O": [1.92]}, "next_atom_beyond_those_A": 2.33, "Voronoi_volume_A3": 14.0, "from_the_nearest_Cu_site_A": 2.02}, "Ta_to_that_A": 3.77, "host_atoms_well_off_their_sites": 6, "over_the_lowest_form_eV": {"r²SCAN": 0.31}}, {"form": "D", "Ta": {"height_A": 0.93, "neighbours_A": {"O": [1.82, 1.95, 2.03]}, "next_atom_beyond_those_A": 2.36, "Voronoi_volume_A3": 11.7, "from_the_nearest_Cu_site_A": 1.42, "Bader_charge_e": 2.35, "moment_muB": 0.0}, "Cu_atom_farthest_off_a_site": {"height_A": 0.56, "neighbours_A": {"O": [2.01, 2.18], "Cu": [2.38, 2.44, 2.45, 2.71]}, "next_atom_beyond_those_A": 3.12, "Voronoi_volume_A3": 14.4, "from_the_nearest_Cu_site_A": 2.13}, "Ta_to_that_A": 3.47, "host_atoms_well_off_their_sites": 4, "over_the_lowest_form_eV": {"r²SCAN": 0.48}}, {"form": "E", "Ta": {"height_A": 0.7, "neighbours_A": {"O": [1.91, 2.04, 2.04]}, "next_atom_beyond_those_A": 2.46, "Voronoi_volume_A3": 11.5, "from_the_nearest_Cu_site_A": 2.05, "Bader_charge_e": 2.14, "moment_muB": 0.0}, "Cu_atom_farthest_off_a_site": {"height_A": 0.56, "neighbours_A": {"O": [1.97, 2.26], "Cu": [2.42, 2.43, 2.44, 2.64]}, "next_atom_beyond_those_A": 3.09, "Voronoi_volume_A3": 14.6, "from_the_nearest_Cu_site_A": 2.09}, "Ta_to_that_A": 4.17, "host_atoms_well_off_their_sites": 5, "over_the_lowest_form_eV": {"r²SCAN": 1.42}}], "lowest_form_over_the_lowest_state_of_Ta_here_eV": {"r²SCAN": 0.71, "PBEsol": 0.91, "RPBE": 0.85}, "main_hops": [{"hop": 1, "between_forms": ["A", "C"], "atoms_that_move_A": [["Ta", 2.9], ["O", 1.06], ["O", 1.05], ["O", 1.02], ["O", 1.01], ["O", 0.82]], "Ta_at_the_top": {"height_A": 0.54, "neighbours_A": {"O": [1.85, 1.85]}, "next_atom_beyond_those_A": 2.49, "Voronoi_volume_A3": 13.8, "Bader_charge_e": 1.93, "moment_muB": 0.37}, "top_over_its_two_ends_eV": {"r²SCAN": [1.98, 1.68]}, "top_over_the_lowest_form_eV": {"r²SCAN": 1.98}}, {"hop": 2, "between_forms": ["D", "E"], "atoms_that_move_A": [["Ta", 2.63], ["O", 0.93]], "Ta_at_the_top": {"height_A": 0.73, "neighbours_A": {"O": [2.0, 2.06, 2.06]}, "next_atom_beyond_those_A": 2.39, "Voronoi_volume_A3": 11.5, "Bader_charge_e": 2.2, "moment_muB": 0.4}, "top_over_its_two_ends_eV": {"r²SCAN": [2.04, 1.11]}, "top_over_the_lowest_form_eV": {"r²SCAN": 2.52}}], "lowest_route_along_[-101]": {"highest_hop": 1, "migration_barrier_eV": {"r²SCAN": 1.98, "PBEsol": 2.02, "RPBE": 1.95}}, "lowest_route_along_[1-21]": {"hops_in_a_repeat": 6, "repeat_A": {"[-101]": 2.53, "[1-21]": 4.38}, "highest_hop": 2}}], "result": {"in the perfect crystal": {"carried_in_r²SCAN_by": "Ta in place of Cu, with one Cu vacancy", "activation_energy_eV": {"r²SCAN": 1.89, "PBEsol": 1.97, "RPBE": 1.76}}, "along [-101]": {"carried_in_r²SCAN_by": "Ta as an interstitial, or on a site beside an interstitial Cu atom", "activation_energy_eV": {"r²SCAN": 2.69, "PBEsol": 2.93, "RPBE": 2.8}}, "along [1-21]": {"carried_in_r²SCAN_by": "Ta as an interstitial, or on a site beside an interstitial Cu atom", "activation_energy_eV": {"r²SCAN": 3.23, "PBEsol": 3.23, "RPBE": 3.23}}, "segregation_energy_eV_negative_if_bound": {"r²SCAN": -3.54, "PBEsol": -3.52, "RPBE": -3.36}, "easiest_top_over_the_lowest_state_in_the_perfect_crystal_eV": {"r²SCAN": -0.85, "PBEsol": -0.59, "RPBE": -0.56}, "easiest_direction_less_the_perfect_crystal_eV": {"r²SCAN": 0.8, "PBEsol": 0.96, "RPBE": 1.04}, "with_the_segregation_energy_counted": {"about": "That difference plus the segregation energy is the change in the activation energy of the flux of Ta, while it's dilute and in equilibrium with the perfect crystal. A strongly bound one soon fills its sites, and then gains less.", "easiest_direction_less_the_perfect_crystal_eV": {"r²SCAN": -2.74, "PBEsol": -2.56, "RPBE": -2.32}, "agreement": "The methods agree on the sign. In r²SCAN, PBEsol and RPBE that flux has a lower activation energy along the interface. They span 0.42 eV, or 15% of the largest."}, "log10_rates": {"about": "The common logarithm of (kT/h) exp(−E/kT), per second, with that activation energy as E. The prefactor is assumed, and entropies and correlation are left out, so it may be off by a few powers of ten.", "at_100_C": {"perfect crystal": {"r²SCAN": -12.6, "PBEsol": -13.7, "RPBE": -10.9, "spread": 2.8}}, "at_400_C": {"perfect crystal": {"r²SCAN": -1.0, "PBEsol": -1.6, "RPBE": -0.0, "spread": 1.6}}}}, "structures": {"of": "Ta as an interstitial, or on a site beside an interstitial Cu atom, at the interface, relaxed in r²SCAN", "cell_A": [[7.585, 4.3792, 0.0], [-7.585, 4.3792, 0.0], [0.9284, 1.6236, 25.1475]], "interface_at_z_A": 12.57, "symbols": "Si Si Si O O O O O O Cu Cu Cu Cu Cu Cu Cu Cu Cu Cu Cu Cu O O O O O O Si Si Si O O O O O O Si Si Si O O O O O O Si Si Si O O O O O O Si Si Si O O O O O O Cu Cu Cu Cu Cu Cu Cu Cu Cu Cu Cu Cu Cu Cu Cu Cu Cu Cu Cu Cu Cu Cu Cu Cu Cu Cu Cu Cu Cu Cu Cu Cu Cu Cu Cu Cu Cu Cu Cu Cu Cu Cu Cu Cu Cu Cu Cu Cu Cu Cu Cu Cu Cu Cu Cu Cu Cu Cu Cu Cu Cu Cu Cu Cu Cu Cu Cu Cu Cu Cu Cu Cu Cu Cu Cu Ta", "lowest_form_A": [[4.91, 5.27, 21.64], [2.38, 0.89, 21.64], [7.44, 0.89, 21.64], [4.43, 3.96, 22.44], [1.9, 8.34, 22.44], [6.96, -0.42, 22.44], [2.57, 2.06, 22.78], [7.63, 2.06, 22.78], [5.1, 6.44, 22.78], [5.28, -0.58, 23.81], [3.96, 1.52, 24.16], [1.36, 1.56, 24.25], [7.8, -0.66, 24.17], [6.41, 1.56, 24.25], [2.75, 3.8, 23.81], [1.43, 5.9, 24.16], [7.81, 3.8, 23.81], [5.28, 3.72, 24.17], [3.88, 5.94, 24.25], [2.75, 8.1, 24.17], [6.49, 5.9, 24.16], [2.59, 3.88, 13.92], [7.63, 4.33, 13.78], [4.88, -0.05, 13.4], [5.41, 2.52, 14.08], [1.53, 6.35, 14.07], [7.06, -1.84, 14.17], [5.13, 0.96, 14.58], [2.45, 5.2, 14.81], [7.55, 5.58, 14.86], [3.94, 5.76, 15.22], [1.48, 1.35, 15.38], [6.8, 0.94, 15.06], [4.08, 0.8, 15.78], [1.6, 4.83, 16.15], [6.47, 5.07, 15.95], [4.95, 5.32, 16.44], [2.59, 0.89, 16.45], [7.65, 0.76, 16.49], [4.41, 3.94, 17.05], [2.07, 8.24, 17.04], [6.96, -0.5, 17.17], [2.63, 2.02, 17.59], [7.6, 2.16, 17.3], [4.96, 6.53, 17.5], [3.51, 3.23, 18.19], [0.99, 7.6, 18.08], [5.93, -1.16, 18.23], [2.52, 4.31, 18.83], [7.63, 4.38, 18.7], [5.0, 0.02, 18.78], [4.51, 2.6, 19.28], [1.84, 6.84, 19.21], [6.86, -1.89, 19.3], [4.93, 1.18, 19.91], [2.39, 5.5, 19.92], [7.44, 5.47, 19.89], [3.85, 5.79, 20.53], [1.3, 1.37, 20.54], [6.41, 1.37, 20.5], [3.84, 0.67, 20.97], [1.32, 5.01, 21.0], [6.35, 4.94, 20.94], [5.53, -2.95, 0.98], [4.26, -0.79, 0.97], [1.76, -0.78, 1.05], [0.51, 1.45, 0.99], [6.81, -0.78, 1.05], [3.01, 1.43, 0.98], [1.73, 3.59, 0.97], [0.48, 5.81, 0.98], [5.57, 1.45, 0.99], [4.28, 3.6, 1.05], [3.04, 5.82, 0.99], [6.79, 3.59, 0.97], [6.81, 5.1, 3.02], [5.53, -1.48, 3.04], [3.02, 7.28, 3.06], [1.75, 0.72, 3.03], [0.49, 2.9, 3.06], [4.28, 0.71, 3.02], [3.0, 2.9, 3.03], [1.75, 5.09, 3.02], [6.8, 0.72, 3.03], [5.55, 2.9, 3.06], [4.28, 5.1, 3.03], [0.47, 7.28, 3.04], [0.48, 8.77, 5.07], [6.8, -2.18, 5.08], [4.28, 6.57, 5.09], [3.01, 0.01, 5.08], [1.75, 2.19, 5.09], [5.53, 0.01, 5.09], [4.27, 2.19, 5.06], [3.01, 4.39, 5.06], [0.47, 4.39, 5.08], [6.8, 2.19, 5.09], [5.54, 4.4, 5.07], [1.73, 6.57, 5.07], [1.74, 8.05, 7.12], [0.49, 1.48, 7.12], [5.55, 5.87, 7.14], [4.27, -0.71, 7.14], [3.02, 1.47, 7.13], [6.79, -0.7, 7.13], [5.52, 1.49, 7.12], [4.28, 3.68, 7.09], [1.74, 3.68, 7.1], [0.46, 5.86, 7.14], [6.8, 3.68, 7.1], [3.0, 5.87, 7.1], [2.98, 7.33, 9.17], [1.75, 0.76, 9.16], [6.82, 5.17, 9.16], [5.53, -1.41, 9.22], [4.28, 0.75, 9.21], [0.49, 2.98, 9.14], [6.74, 0.78, 9.18], [5.54, 2.99, 9.13], [3.02, 2.97, 9.1], [1.73, 5.17, 9.14], [0.46, 7.36, 9.15], [4.26, 5.14, 9.12], [4.17, 6.56, 11.13], [2.99, 0.04, 11.21], [0.5, 8.82, 11.25], [6.89, -2.08, 11.19], [5.5, 0.05, 11.41], [1.8, 2.22, 11.1], [0.43, 4.51, 11.14], [6.79, 2.28, 11.17], [4.29, 2.27, 11.11], [2.94, 4.43, 11.16], [1.69, 6.64, 11.24], [5.58, 4.54, 11.19], [5.41, 6.71, 13.08], [0.94, 3.23, 13.06], [4.31, 3.81, 13.0], [7.36, 2.52, 13.58]], "top_of_the_easiest_route_A": [[4.91, 5.27, 21.64], [2.38, 0.89, 21.64], [7.44, 0.89, 21.64], [4.43, 3.96, 22.44], [1.9, 8.34, 22.44], [6.96, -0.42, 22.44], [2.57, 2.06, 22.78], [7.63, 2.06, 22.78], [5.1, 6.44, 22.78], [5.28, -0.58, 23.81], [3.96, 1.52, 24.16], [1.36, 1.56, 24.25], [7.8, -0.66, 24.17], [6.41, 1.56, 24.25], [2.75, 3.8, 23.81], [1.43, 5.9, 24.16], [7.81, 3.8, 23.81], [5.28, 3.72, 24.17], [3.88, 5.94, 24.25], [2.75, 8.1, 24.17], [6.49, 5.9, 24.16], [2.55, 4.31, 13.52], [7.25, 4.25, 14.07], [5.02, -0.19, 13.3], [4.65, 2.36, 13.54], [2.1, 6.84, 14.26], [7.1, -1.86, 14.18], [5.07, 1.04, 14.35], [2.53, 5.34, 14.75], [7.52, 5.6, 14.97], [4.07, 5.49, 15.29], [1.52, 1.29, 15.28], [6.58, 1.25, 15.02], [4.07, 0.7, 15.61], [1.45, 4.88, 15.85], [6.59, 5.31, 16.24], [5.02, 5.34, 16.62], [2.66, 0.88, 16.36], [7.51, 0.9, 16.31], [4.62, 3.95, 17.28], [2.11, 8.29, 17.07], [6.9, -0.4, 17.05], [2.73, 2.08, 17.43], [7.64, 2.2, 17.26], [4.86, 6.64, 17.55], [3.52, 3.23, 18.23], [1.01, 7.62, 18.07], [5.95, -1.08, 18.16], [2.48, 4.34, 18.75], [7.65, 4.37, 18.73], [5.04, 0.09, 18.79], [4.35, 2.58, 19.44], [1.85, 6.86, 19.21], [6.91, -1.86, 19.19], [4.9, 1.17, 19.97], [2.37, 5.5, 19.89], [7.45, 5.52, 19.86], [3.82, 5.75, 20.54], [1.32, 1.4, 20.53], [6.38, 1.42, 20.56], [3.85, 0.59, 21.03], [1.3, 5.0, 20.97], [6.35, 5.02, 20.93], [5.55, -2.96, 0.98], [4.27, -0.8, 0.98], [1.77, -0.79, 1.05], [0.52, 1.44, 0.99], [6.82, -0.79, 1.05], [3.02, 1.42, 0.99], [1.75, 3.58, 0.98], [0.49, 5.8, 0.99], [5.58, 1.44, 1.0], [4.3, 3.59, 1.05], [3.05, 5.82, 0.99], [6.8, 3.58, 0.97], [6.83, 5.08, 3.02], [5.55, -1.49, 3.05], [3.04, 7.27, 3.06], [1.78, 0.7, 3.04], [0.52, 2.88, 3.07], [4.31, 0.7, 3.04], [3.03, 2.89, 3.05], [1.78, 5.07, 3.03], [6.83, 0.7, 3.04], [5.57, 2.89, 3.07], [4.3, 5.09, 3.04], [0.49, 7.26, 3.04], [0.51, 8.74, 5.07], [6.83, -2.21, 5.08], [4.3, 6.56, 5.1], [3.05, -0.0, 5.09], [1.8, 2.16, 5.1], [5.58, -0.01, 5.11], [4.32, 2.17, 5.1], [3.05, 4.36, 5.09], [0.52, 4.35, 5.09], [6.84, 2.16, 5.1], [5.56, 4.38, 5.08], [1.77, 6.55, 5.07], [1.79, 8.03, 7.1], [0.53, 1.45, 7.1], [5.56, 5.86, 7.13], [4.33, -0.7, 7.16], [3.1, 1.47, 7.17], [6.86, -0.75, 7.15], [5.58, 1.46, 7.19], [4.32, 3.64, 7.16], [1.81, 3.61, 7.14], [0.52, 5.8, 7.13], [6.81, 3.64, 7.08], [3.04, 5.85, 7.11], [3.07, 7.35, 9.13], [1.85, 0.75, 9.11], [6.83, 5.14, 9.08], [5.58, -1.42, 9.22], [4.33, 0.76, 9.39], [0.55, 2.9, 9.17], [6.81, 0.71, 9.22], [5.58, 2.92, 9.24], [3.11, 2.93, 9.3], [1.81, 5.06, 9.13], [0.49, 7.3, 9.05], [4.29, 5.11, 9.16], [4.23, 6.54, 11.14], [2.94, -0.04, 11.41], [0.56, 8.84, 11.0], [6.91, -2.14, 11.19], [5.58, -0.0, 11.4], [1.82, 2.17, 11.22], [0.53, 4.42, 11.17], [6.91, 2.21, 11.24], [4.37, 2.24, 11.51], [3.03, 4.4, 11.38], [1.78, 6.55, 10.99], [5.68, 4.5, 11.14], [5.43, 6.65, 13.11], [0.97, 3.3, 13.27], [4.79, 4.26, 13.24], [8.42, 3.18, 13.12]]}, "notes_on_the_results": {"doubts": ["For Ta as an interstitial, or on a site beside an interstitial Cu atom, at the interface: its highest hop along [-101] moves 6 atoms at once, by 7.9 Å in all, in a cell only 8.8 Å wide, so its barrier may depend on that width."]}, "run_times": ["search for forms and paths on the learned potential PET-MAD, 23 runs (107 to 139 atoms): 1 to 4,444 s each on 8 vCPUs (AMD EPYC, AMD EPYC 9755).", "search for forms and paths on the learned potential PET-MAD, 3 runs (137 to 139 atoms): 147 to 14,597 s each on 16 vCPUs (AMD EPYC 9755).", "force constants on the learned potential PET-MAD, from which DFT's optimiser starts, 27 runs (137 to 139 atoms): 56 to 255 s each on 8 vCPUs (AMD EPYC 9755).", "r²SCAN relaxations of forms, paths and saddles in the DFT code, 31 runs (137 to 139 atoms): 43 to 846 s each on one H100.", "r²SCAN single point, with a search for lower electronic states, in the DFT code, 20 runs (107 to 139 atoms): 29 to 60 s each on one H100.", "PBEsol stresses of the perfect crystal, for its lattice, in the DFT code (1 atoms): 4 s on 16 vCPUs (AMD EPYC).", "PBEsol single point, with a search for lower electronic states, in the DFT code, 12 runs (107 to 139 atoms): 24 to 37 s each on one H100.", "RPBE stresses of the perfect crystal, for its lattice, in the DFT code (1 atoms): 5 s on 16 vCPUs (AMD EPYC).", "RPBE single point, with a search for lower electronic states, in the DFT code, 12 runs (107 to 139 atoms): 24 to 43 s each on one H100.", "r²SCAN single point, with a search for lower electronic states, in the DFT code (138 atoms): 46 s on one H200.", "PBEsol single point, with a search for lower electronic states, in the DFT code (138 atoms): 27 s on one H200.", "RPBE single point, with a search for lower electronic states, in the DFT code (138 atoms): 26 s on one H200.", "r²SCAN relaxations of forms, paths and saddles in the DFT code, 8 runs (107 to 108 atoms): 329 to 899 s each on 16 vCPUs (AMD EPYC 9755).", "r²SCAN single point, with a search for lower electronic states, in the DFT code (108 atoms): 441 s on 16 vCPUs (AMD EPYC).", "PBEsol single point, with a search for lower electronic states, in the DFT code (108 atoms): 281 s on 16 vCPUs (AMD EPYC).", "RPBE single point, with a search for lower electronic states, in the DFT code (108 atoms): 298 s on 16 vCPUs (AMD EPYC)."]}